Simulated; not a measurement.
{"step": "Rh(MeCp)(chd)* → Rh(cyclo[CH2CHCHCHCHCH])(MeCp)* + H*", "abbreviations": {"MeCp": "methylcyclopentadienyl, C6H7", "chd": "1,3-cyclohexadiene, C6H8"}, "face": "Rh(211)", "about": "Part of a network of reactions for the thermal atomic layer deposition of Rh on itself. The slab was cut from the crystal at rev-vdW-DF2's lattice (a = 3.811 Å), and is 8.4 Å thick, with its lowest 50% of atoms held. It has (111) terraces three atoms wide, between (100) steps. In rev-vdW-DF2's tests of this slab with Cl, CO and an adatom, a finer k-mesh than the energies' moved an energy of adsorption by up to 0.02 eV (1.3%), a wider cell (where the site was the same) by 0.006 eV (0.4%), and more held layers by 0.03 eV (1.7%), where the percentages are of those energies' mean size. The clean slab has no moment in rev-vdW-DF2, but r²SCAN+rVV10 has a magnetic state that is 2 meV an atom lower, which isn't used.", "method": "Plane-wave PAW DFT in our DFT code. rev-vdW-DF2 made the structures and vibrations, from starts that learned potentials proposed, and r²SCAN+rVV10, optB88-vdW and RPBE are single points on those structures. optB88-vdW is close kin to rev-vdW-DF2, so their agreement shows little, and RPBE has no dispersion, so it binds large fragments too weakly. A star marks what is adsorbed. Each fragment is alone in its cell on a clean face, where a film that grows is crowded and rough. Energies are electronic, with no zero-point energy unless they say so. The slab is Rh120, with its lowest 60 atoms held, in a cell of 1.78 nm² by 27.5 Å, with a dipole correction. Its k-mesh is 2×2 shifted for structures and 2×2 shifted for energies, which are extrapolated from a Gaussian smearing of 0.2 eV. Each energy had a search for lower electronic states. rev-vdW-DF2's also tested for a magnet, and the other methods have spin only where it found one. Wavenumbers are with the slab held still, so by the reduced mass the stretch of a bond to one of its atoms is too low, by up to about half where that atom is much the lighter. Reactants and products are each at their lowest found, and apart, from runs that aren't among those timed here. For a metal complex that any cycle doses, a whole silane, H2, O2, O3 and N2O, that is only among the forms in which it lands from the gas. Free molecules and solids were relaxed in rev-vdW-DF2 too, in cells and meshes of their own, and each method has one cutoff for them and the slab. Atoms count as bonded within 1.22 times the sum of their covalent radii plus 0.1 Å, and hollows of different stacking aren't told apart.", "search": "The learned potential PET-MAD began 18 scans and 40 guesses with the bonds half made, and refined the lowest, which it also tried at 24 other places. Another learned potential climbed from 32 copies of the lowest tops. DFT tried 4 of the lowest paths, and a lower one may exist. Moves between sites and conformers are taken to be faster than the step. One calculator jumped between all these structures, which is the likely cause of any warning on its trajectory's energy.", "known_errors": ["Against 15 barriers of small molecules on Ru, Rh, Ir and NiAl, derived from measurements (three are those of functionals that match molecular beams, one of them RPBE), the mean absolute error was 0.41 eV (46% of the mean size) in rev-vdW-DF2, 0.50 (55%) in r²SCAN+rVV10, 0.35 (39%) in optB88-vdW and 0.16 (18%) in RPBE. On average rev-vdW-DF2 put the 7 from the gas 0.56 eV (77%) too low, the 5 splittings on the surface 0.29 eV (31%) too low and the 3 recombinations 0.28 eV (22%) too high. In rev-vdW-DF2, 29 differences between them of over 0.2 eV (0.87 on average) were 58% off, and 86% had the right sign. So rev-vdW-DF2 missed our pass mark (0.2 eV and 25%, with differences under 50% off and 85% right in sign). RPBE met it. Trends between faces are barely tested. No measured case had a halogen, a precursor or a large ligand, or was on Mo or a silicide.", "In all 26 whole reactions that were checked against tabulated enthalpies (of metal halides, carbonyls and RuO₄), all four methods put the way from the gaseous precursor to the film too far uphill, by a mean 1.6 to 1.9 eV a molecule (47% to 57% of the mean size). Their spread doesn't show this error, and how it's shared among the steps is unknown.", "A random 162 steps were searched again on PET-MAD alone, about three times as hard and from another seed. In rev-vdW-DF2 its top was over 0.1 eV lower (about 14% of a typical barrier) in 24, and that much higher in 11. Only 10 of the lower ones were converged saddles that lead to the products, and those were at most 0.5 eV lower.", "As a test of the program alone, VASP made r²SCAN+rVV10 single points on the same structures for 1099 steps of smaller fragments without spin. Its barriers differed from our DFT code's by a mean 0.004 eV (0.6% of their mean size), and by at most 0.03."], "outcome": "The top is a saddle that was converged on DFT's forces, with a negative curvature along its mode. DFT relaxations from its two sides gave the structures before and after it. Those could stop at 0.05 eV/Å, so either may be a shelf and no true minimum. It's the highest point of a path of several stages, not all of which DFT followed. The reactants are still whole on both sides of this saddle, so it only changes how they're bound. A further search went on from there towards the products, and its top lies 1.15 eV lower in rev-vdW-DF2, though that is no converged saddle.", "top_above_the_reactants_eV": {"rev-vdW-DF2": 0.25, "r²SCAN+rVV10": 0.36, "optB88-vdW": 0.22, "RPBE": -0.08, "range": "0.44 eV, 193% of their mean size (0.14 eV without RPBE)"}, "top_above_the_free_molecule_eV": {"rev-vdW-DF2": -3.06, "r²SCAN+rVV10": -3.59, "optB88-vdW": -3.01, "RPBE": -0.04, "range": "3.55 eV, 146% of their mean size (0.58 eV without RPBE)", "signs": "agree"}, "reaction_energy_eV": {"rev-vdW-DF2": -1.94, "r²SCAN+rVV10": -2.05, "optB88-vdW": -1.89, "RPBE": -2.2, "range": "0.31 eV, 15% of their mean size (0.16 eV without RPBE)", "signs": "agree"}, "rates": {"about": "By transition-state theory, at kT/h over the highest in free energy of the top and the two sides, with no tunnelling, diffusion or count of equivalent paths. Where two fragments meet, a constant is per site, and is to be multiplied by both coverages. The adsorbate's atoms vibrate harmonically on a rigid slab, with imaginary modes and those under 50 cm⁻¹ raised to that, which understates the entropy of what is loosely bound.", "°C": [200, 300, 400], "forward": {"rev-vdW-DF2_zero_point_change_to_the_top_eV": 0.0, "rev-vdW-DF2_prefactor_over_the_top_at_300_°C_per_s": "1.3e+13", "log10_rate_constant_per_s": {"rev-vdW-DF2": [10.4, 10.9, 11.2], "r²SCAN+rVV10": [9.2, 9.9, 10.4], "optB88-vdW": [10.7, 11.2, 11.5], "RPBE": [13.0, 13.1, 13.1], "range": [3.8, 3.2, 2.7], "range_without_RPBE": [1.5, 1.3, 1.1]}}, "backward": {"rev-vdW-DF2_zero_point_change_to_the_top_eV": 0.09, "rev-vdW-DF2_prefactor_over_the_top_at_300_°C_per_s": "2.0e+13", "log10_rate_constant_per_s": {"rev-vdW-DF2": [-11.0, -6.7, -3.8], "r²SCAN+rVV10": [-13.3, -8.6, -5.4], "optB88-vdW": [-10.1, -6.0, -3.1], "RPBE": [-11.1, -6.8, -3.8], "range": [3.2, 2.6, 2.3], "range_without_RPBE": [3.2, 2.6, 2.3]}}, "from_the_gas": {"about": "Of an ideal gas that is trapped at every collision, and then either leaves or takes this step, on 15 sites a nm².", "collisions_per_site_and_s_at_10_Pa": [5000.0, 4500.0, 4200.0], "log10_chance_per_collision": {"rev-vdW-DF2": [0.0, 0.0, 0.0], "r²SCAN+rVV10": [0.0, 0.0, 0.0], "optB88-vdW": [0.0, 0.0, 0.0], "RPBE": [-5.9, -5.9, -5.8], "range": [5.9, 5.9, 5.8], "range_without_RPBE": [0.0, 0.0, 0.0]}}}, "in_rev-vdW-DF2": {"apart": {"Rh(MeCp)(chd)*": "Rh to 5 Rh; C to 1 Rh (×5)", "Rh(cyclo[CH2CHCHCHCHCH])(MeCp)*": "Rh to 5 Rh; C to 1 Rh (×9)", "H*": "H to 2 Rh"}, "along_the_path": {"before": {"eV_against_the_top_on_the_structures_mesh": -0.09, "parting_C21–H22_Å": 1.11, "bonded": "Rh to 5 Rh; C to 1 Rh (×4)"}, "top": {"eV_against_the_top_on_the_structures_mesh": 0.0, "parting_C21–H22_Å": 1.11, "bonded": "Rh to 5 Rh; C to 1 Rh (×4)"}, "after": {"eV_against_the_top_on_the_structures_mesh": -1.07, "parting_C21–H22_Å": 1.1, "bonded": "Rh to 5 Rh; C to 1 Rh (×5); C to 2 Rh; H to 1 Rh"}}, "at_the_top": {"bonds_to_the_slab_Å": {"Rh1–Rh(s)": [2.66, 2.67, 2.7, 2.75, 2.77], "C6–Rh(s)": [2.04], "C7–Rh(s)": [2.18], "C11–Rh(s)": [2.12], "C13–Rh(s)": [2.2]}, "own_bonds_Å": {"C2–C6": 1.52, "C6–C7": 1.49, "Rh1–C9": 2.15, "C7–C9": 1.49, "C9–C11": 1.5, "C6–C13": 1.5, "C11–C13": 1.48, "Rh1–C15": 2.13, "Rh1–C17": 2.4, "C15–C17": 1.45, "C17–C19": 1.38, "C19–C21": 1.5, "C21–C24": 1.54, "Rh1–C27": 2.25, "C15–C27": 1.41, "C24–C27": 1.51}, "bader_charge_e": -0.06, "bader_charges_e": {"Rh1": 0.24, "C2": 0.02, "C6": -0.07, "C7": -0.11, "C9": -0.09, "C11": -0.09, "C13": -0.1, "C15": -0.09, "C17": -0.1, "C19": -0.05, "C21": 0.04, "C24": 0.05, "C27": -0.07}, "work_function_eV": {"clean": 5.14, "with_it": 4.13}, "d_band_centre_of_the_bonded_atoms_when_clean_eV": -1.77, "largest_move_of_a_slab_atom_Å": 0.18, "wavenumbers_cm-1": "95i 50 68 75 100 113 118 143 145 179 199 227 230 241 284 293 318 359 392 423 525 530 539 544 566 686 703 726 744 763 794 804 810 824 866 881 882 894 897 930 948 951 966 972 987 992 1033 1037 1068 1111 1115 1156 1174 1193 1199 1214 1252 1272 1291 1295 1323 1336 1380 1407 1415 1418 1423 1448 1510 2752 2874 2902 2908 2911 2919 2920 2926 2959 2972 2973 2998 3030 3060 3066", "structure_Å": "Rh1 0.00 0.00 0.92; C2 -2.55 4.44 2.66; H3 -1.91 4.42 3.57; H4 -3.53 4.02 2.94; H5 -2.69 5.49 2.37; C6 -1.88 3.64 1.56; C7 -1.65 2.18 1.79; H8 -2.24 1.72 2.59; C9 -0.18 1.95 1.79; H10 0.25 1.70 2.77; C11 0.47 3.18 1.23; H12 1.33 3.55 1.81; C13 -0.61 4.17 0.98; H14 -0.39 5.22 1.21; C15 0.77 -1.69 1.98; H16 1.26 -2.44 1.35; C17 -0.63 -1.83 2.32; H18 -1.20 -2.68 1.88; C19 -1.23 -1.00 3.24; H20 -2.31 -1.06 3.38; C21 -0.46 -0.16 4.21; H22 -0.64 -0.55 5.22; H23 -0.89 0.86 4.23; C24 1.06 -0.11 3.93; H25 1.59 -0.77 4.64; H26 1.46 0.90 4.13; C27 1.44 -0.58 2.55; H28 2.49 -0.44 2.26; Rh(s) -0.31 1.39 -1.38; Rh(s) 0.24 -1.27 -1.42; Rh(s) 2.09 0.51 -0.65; Rh(s) -2.45 1.02 0.13; Rh(s) -1.98 -1.69 0.03; Rh(s) -3.17 3.58 -0.03; Rh(s) 1.54 3.14 -0.61; Rh(s) -0.87 4.07 -1.20"}}, "notes": ["Whatever has over nine atoms other than H is in a wider cell than the rest. Each energy is taken against its own cell's clean slab.", "In RPBE the top lies below the reactants or the products, so the barrier is only the rise to the higher of those."], "doubts": ["Some of these results are doubtful; see the notes after them."], "notes_on_the_results": {"doubts": ["Rh(MeCp)(chd)* has a ring that lies on the slab, and holds its Rh by only one carbon, so it's well on the way to splitting.", "Rh(cyclo[CH2CHCHCHCHCH])(MeCp)* is 0.49 eV higher in rev-vdW-DF2 in the lowest pose found with no bond past the usual limit.", "Rh(cyclo[CH2CHCHCHCHCH])(MeCp)* has a ring that lies on the slab, and holds its Rh by only one carbon, so it's well on the way to splitting."]}, "run_times": ["a search for a fragment's poses with the learned potential PET-MAD (148 atoms): 2,821 s on 16 vCPUs (AMD EPYC).", "a search for a step's saddles with the learned potential PET-MAD, 2 runs (148 atoms): 1,899 to 4,878 s each on 16 vCPUs (AMD EPYC, Intel Xeon).", "rev-vdW-DF2 search for a saddle and its ends in our DFT code, with the learned potential PET-MAD choosing the steps, 3 runs (148 atoms): 2,136 to 9,275 s each on 16 vCPUs (AMD EPYC, Intel Xeon).", "rev-vdW-DF2 relaxation of a slab in our DFT code (120 atoms): 124 s on 16 vCPUs (AMD EPYC).", "rev-vdW-DF2 single point on a slab in our DFT code, with a search for lower electronic states, 3 runs (120 to 148 atoms): 92 to 1,172 s each on 16 vCPUs (AMD EPYC, Intel Xeon).", "r²SCAN+rVV10 single point on a slab in our DFT code, with a search for lower electronic states, 2 runs (120 to 148 atoms): 231 to 357 s each on 16 vCPUs (AMD EPYC).", "optB88-vdW single point on a slab in our DFT code, with a search for lower electronic states, 2 runs (120 to 148 atoms): 150 to 184 s each on 16 vCPUs (AMD EPYC).", "RPBE single point on a slab in our DFT code, with a search for lower electronic states, 2 runs (120 to 148 atoms): 76 to 190 s each on 16 vCPUs (AMD EPYC, Intel Xeon).", "searches for saddles and their ends with a learned potential, and not DFT (148 atoms): 49 s on one shared H100.", "rev-vdW-DF2 relaxation of a held top in our DFT code, with the learned potential PET-MAD choosing the steps (148 atoms): 436 s on 16 vCPUs (AMD EPYC).", "rev-vdW-DF2 force constants of an adsorbate by finite differences in our DFT code, 5 runs (148 atoms): 1,794 to 4,875 s each on 16 vCPUs (AMD EPYC, Intel Xeon)."]}